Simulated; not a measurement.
{"formula": "RbGaBP2O8(OH)", "space_group": "P2_1/c", "property": "band gap", "method": {"name": "HSE06, without phonons or spin–orbit coupling, but for the values that name the coupling", "program": "dft"}, "notes": ["Coordinates of k are in the reciprocal axes of the conventional cell."], "values": {"band_gap_eV": 6.9, "gap_type": "indirect, but nearly direct", "valence_top_at": "zone-boundary point k = (0.5, 0, 0)", "conduction_bottom_at": "Γ", "least_direct_gap_eV": 6.92, "least_direct_gap_at": "Γ", "band_gap_with_spin_orbit_eV": 6.9}, "structure": {"cell": {"a": 9.356, "b": 8.375, "c": 9.569, "beta": 103.07}, "sites": [["Rb", "4e", 0.1898, 0.106, 0.0607], ["Ga", "4e", 0.2039, 0.6548, 0.934], ["H", "4e", 0.3957, 0.0668, 0.5036], ["B", "4e", 0.3339, 0.0553, 0.6979], ["P", "4e", 0.0711, 0.5628, 0.2075], ["P", "4e", 0.4172, 0.7367, 0.7222], ["O", "4e", 0.0782, 0.5136, 0.8035], ["O", "4e", 0.0812, 0.6606, 0.0758], ["O", "4e", 0.1026, 0.6593, 0.3467], ["O", "4e", 0.189, 0.0753, 0.7284], ["O", "4e", 0.3092, 0.0449, 0.5392], ["O", "4e", 0.3494, 0.6278, 0.8164], ["O", "4e", 0.3505, 0.7147, 0.5638], ["O", "4e", 0.4117, 0.5858, 0.2683], ["O", "4e", 0.4151, 0.2003, 0.7494]], "relaxed_in": "r²SCAN", "starting_structure": "a measured one from the Crystallography Open Database"}, "ground_state": {"method": "r²SCAN", "program": "dft", "energy_above_hull_meV_per_atom": 0, "band_gap_eV": 5.72, "magnetic_order": "none"}, "notes_on_the_results": {"notes": ["Spin–orbit coupling doesn't change the gap in r²SCAN on this structure, and so is taken not to change HSE06's."], "on_the_method": {"known_error": "In our tests on 19 crystals other than halides to which it gave over 6 eV, HSE06 missed the measured gap, mostly an edge of absorption, by 0.65 eV on average, and was usually too narrow."}}, "run_times": {"this_property": ["HSE06 single point with band energies (60 atoms, 8 k-points, bands at 4 k-points): 29 s on 32 vCPUs (AMD EPYC).", "r²SCAN+SOC single point with band energies (60 atoms, 18 k-points, with a search for the band edges over many further k-points): 45 s on 16 vCPUs (AMD EPYC).", "Together these used 27 vCPU-minutes.", "Of these, the runs added for a study of the band edges with spin–orbit coupling (methods run: r²SCAN+SOC) used 12 vCPU-minutes.", "A calculation may also rest on runs that weren't added for it."]}}